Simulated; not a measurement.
{"formula": "TlCoScF6", "space_group": "C2/m", "property": "effective masses", "method": {"name": "r²SCAN+U without spin–orbit coupling or phonons, as the bare bands' conductivity masses, averaged over each edge's carriers at 300 K", "program": "The DFT code and BoltzTraP2 26.3.1"}, "notes": ["A carrier's mass is the harmonic mean over directions.", "The distance to the next band is the least at one k-point, among the states within 0.1 eV of the edge.", "Spin–orbit coupling on its heavy atoms can change the masses markedly.", "The moments are held in their order, which a real crystal may have lost at 300 K. Another order, even of nearly the same energy, can halve or double a heavy mass.", "Values are capped at 50 mₑ. A heavier mass is only rough, and the interpolation's noise can make it far too light.", "These masses can depend strongly on the U, and with the same U two codes differed by a quarter in one of our tests. Real carriers in such a crystal may hop as small polarons, which are left out.", "Coordinates of k are in the reciprocal axes of the conventional cell.", "The remaining notes are on the crystal's structure and ground state.", "In our tests on five chlorides and bromides, the gap in r²SCAN with a U was up to 1.5 eV too narrow. We have tested no fluoride, whose gap may be several eV too narrow.", "With spin–orbit coupling a gap in r²SCAN+U is usually too narrow, so it needn't be nearer the real one than the gap without.", "r²SCAN+U can choose the wrong magnetic order, or give one to a crystal that really has none.", "With a U, an order of the d orbitals can distort a crystal far more than it really does."], "caution": "Some of these results are doubtful; see the notes after them.", "values": {"electron_mass_mₑ": 1.6, "electron_masses_by_direction_mₑ": {"along c": 0.68, "along b": 3.2, "normal to the bc plane": 11}, "electron_density_of_states_mass_mₑ": 2.6, "effective_density_of_conduction_states_at_300_K_per_cm3": 1.1e+20, "conduction_bottom_at": "zone-boundary point k = (1, 0, 0)", "distance_to_the_next_conduction_band_of_its_spin_eV": 0.74, "hole_mass_mₑ": 13, "hole_masses_by_direction_mₑ": {"along b": 4.5, "along a": "over 50", "normal to the ab plane": "over 50"}, "hole_density_of_states_mass_mₑ": 15, "effective_density_of_valence_states_at_300_K_per_cm3": 1.5e+21, "valence_top_at": "zone-boundary point k = (0, 0, 0.5)", "distance_to_the_next_valence_band_of_its_spin_eV": 0.06}, "structure": {"cell": {"a": 13.239, "b": 7.371, "c": 7.633, "beta": 125.2}, "sites": [["Tl", "4i", 0.4502, 0, 0.7035], ["Co", "4e", 0.25, 0.25, 0], ["Sc", "2a", 0, 0, 0], ["Sc", "2c", 0, 0, 0.5], ["F", "4i", 0.0658, 0, 0.3159], ["F", "4i", 0.3176, 0, 0.0612], ["F", "8j", 0.1173, 0.1998, 0.0537], ["F", "8j", 0.1171, 0.1999, 0.682]], "relaxed_in": "r²SCAN+U (U = 2.3 eV on Co)", "starting_structure": "a calculated one from the Alexandria database"}, "ground_state": {"method": "r²SCAN+U", "program": "dft", "energy_above_hull_meV_per_atom": 31, "magnetic_order": "antiferromagnetic"}, "notes_on_the_results": {"notes": ["Holes, whose edge lies at the zone-boundary point k = (0, 0, 0.5): 4.46 mₑ along b, 170 along a and 1700 normal to the ab plane, with a harmonic mean of 13.0. Their density-of-states mass, with all bands and valleys, is 15.3 mₑ. At the edge's own wavevector, the next band of its spin lies 0.18 eV lower. Among the states within 0.1 eV of the edge, that vertical distance falls to about 0.06 eV.", "The remaining notes are on the crystal's structure and ground state.", "The crystal's relaxation began in space group Imma with 18 atoms in the primitive cell, and didn't keep that symmetry."], "on_the_method": {"known_error": "We have no test on magnets or on bands as narrow as its holes', whose masses depend strongly on the functional and the U, and whose real carriers often hop as small polarons."}}, "run_times": {"this_property": ["r²SCAN+U single point with band energies, 5 runs (18 atoms, 5×5×5 k-mesh, spin-polarised): from 62 s (bands at 98 k-points) to 95 s (bands at 320 k-points) on 16 vCPUs (Intel Xeon), summing to 6.3 min.", "BoltzTraP2, band interpolation and Boltzmann transport (18 atoms, 6 bands, 624 irreducible k-points): 7 s on 4 vCPUs (AMD EPYC).", "Together these used 1.7 vCPU-hours."]}}